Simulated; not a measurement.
{"formula": "SrCu3Ti4O12", "space_group": "Im-3", "property": "refractive index and optical absorption", "method": {"name": "r²SCAN by independent particles, moved to HSE06's gap, without excitons, local fields, phonons or spin–orbit coupling", "program": "dft", "known_error": "We have no test on magnets, and in our tests on 54 other crystals with direct gaps over 1.2 eV, it missed the refractive index measured below the gap by 3% on average."}, "notes": ["The onsets share the error of HSE06's gap. In our tests on nine magnetic oxides of copper, HSE06's gap was always wider than the measured one, by 1.4 eV on average.", "The remaining notes are on the crystal's structure and ground state.", "r²SCAN can choose the wrong magnetic order, or give one to a crystal that really has none."], "caution": "Some of these results are doubtful; see the notes after them.", "structure": {"cell": {"a": 7.425}, "sites": [["Sr", "2a", 0, 0, 0], ["Cu", "6b", 0, 0.5, 0.5], ["Ti", "8c", 0.25, 0.25, 0.25], ["O", "24g", 0, 0.1798, 0.3053]], "relaxed_in": "r²SCAN", "starting_structure": "a calculated one from the Materials Project"}, "values": {"refractive_index_at_long_wavelengths": 2.35, "electronic_permittivity": 5.54, "refractive_index_at_589_nm": 2.46, "abbe_number": 17, "onset_of_direct_absorption_at_1_per_μm_eV": 3.56, "onset_above_band_gap_eV": 0.32, "onset_of_direct_absorption_at_10_per_μm_eV": 3.62, "direct_absorption_at_589_nm_per_μm": 0, "efficiency_of_an_ideal_solar_cell_0.5_μm_thick_by_direct_absorption_percent": 1.2}, "ground_state": {"method": "r²SCAN", "program": "dft", "energy_above_hull_meV_per_atom": 20, "magnetic_order": "antiferromagnetic"}, "notes_on_the_results": {"notes": ["Every transition is moved up by 2.03 eV, which makes the least direct gap 3.32 eV, as in HSE06. The band gap in HSE06 is 3.24 eV, and without phonons nothing is absorbed between the two.", "The transition across r²SCAN's least direct gap is forbidden or nearly so: its Kane energy 2|p|²/m is under 0.01 eV. The first transition at that point whose mean Kane energy is 1 eV or more lies 2.72 eV higher.", "Up to 10 eV, the mean ε₂, smoothed by 0.1 eV, has peaks of 3.3 at 3.7 eV, 8.0 at 6.0 eV and 5.0 at 8.1 eV.", "The shift exceeds the gap that it corrects, so the strength of the absorption near the edge is uncertain. Where that absorption is strong, the index is uncertain too, even at long wavelengths. In a magnet one shift for all transitions is crude, and those within an ion's own shell, which colour many such crystals, are missing.", "The remaining notes are on the crystal's structure and ground state.", "Without a U, the gap in r²SCAN of a compound with moments on an open d shell can be several times too narrow."]}, "run_times": {"this_property": ["HSE06 single point with band energies (40 atoms, 3×3×3 k-mesh, bands at 3 k-points, spin-polarised): 53 s on 32 vCPUs (AMD EPYC).", "r²SCAN single point with independent-particle optics (40 atoms, 108 k-points, 336 bands, k·p interpolation between the k-points, spin-polarised): 93 s on 16 vCPUs (AMD EPYC).", "r²SCAN single point with independent-particle optics (40 atoms, 108 k-points, 1 k-point for the optics, 99 empty bands, spin-polarised): 31 s on 16 vCPUs (AMD EPYC).", "Together these used 61 vCPU-minutes."]}}